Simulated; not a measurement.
{"formula": "K3SmSi2O7", "space_group": "P6_3/mcm", "property": "refractive index and optical absorption", "method": {"name": "r²SCAN by independent particles, moved to HSE06's gap, without excitons, local fields, phonons or spin–orbit coupling", "program": "our DFT code", "known_error": "We have no test with 4f electrons held in the core, and in our tests on 54 other crystals with direct gaps over 1.2 eV, it missed the refractive index measured below the gap by 3% on average."}, "notes": ["The 4f electrons of Sm are held in the core, so every transition from or to them is missing, and the real crystal can absorb light below these onsets.", "The remaining notes are on the crystal's structure and ground state.", "Sm is calculated as trivalent, with its 4f electrons held in the core, so their moment and levels are left out. Its PAW file is pslibrary's, regenerated with an added f projector that was set by agreement with VASP.", "Sm's empty 4f level may really lie below the conduction band, and narrow the gap.", "The gap in r²SCAN is usually too narrow, unless a real 4f level lies inside it."], "caution": "The crystal's structure or ground state is in some doubt; see the notes after the results.", "structure": {"cell": {"a": 9.992, "c": 14.511}, "sites": [["K", "2b", 0, 0, 0], ["K", "4c", "1/3", "2/3", 0.25], ["K", "12k", 0.3309, 0, 0.0888], ["Sm", "2a", 0, 0, 0.25], ["Sm", "4d", "1/3", "2/3", 0], ["Si", "12k", 0.3406, 0, 0.6435], ["O", "6g", 0.5969, 0, 0.25], ["O", "12k", 0.1783, 0, 0.6455], ["O", "24l", 0.1536, 0.4751, 0.5936]], "relaxed_in": "r²SCAN", "starting_structure": "a calculated one from the Materials Project"}, "values": {"refractive_index_at_long_wavelengths": 1.61, "electronic_permittivity": 2.59, "refractive_index_at_589_nm": 1.62, "refractive_index_at_589_nm_by_polarisation": {"across c": 1.62, "along c": 1.63}, "birefringence_at_long_wavelengths": 0.002, "birefringence_at_589_nm": 0.003, "abbe_number": 58, "onset_of_direct_absorption_at_1_per_μm_eV": 6.22, "onset_above_band_gap_eV": 1.02, "onset_of_direct_absorption_at_10_per_μm_eV": 7.43, "direct_absorption_at_589_nm_per_μm": 0, "efficiency_of_an_ideal_solar_cell_0.5_μm_thick_by_direct_absorption_percent": 0.0}, "ground_state": {"method": "r²SCAN", "program": "our DFT code", "energy_above_hull_meV_per_atom": 0, "magnetic_order_without_4f_moments": "none"}, "notes_on_the_results": {"notes": ["Every transition is moved up by 1.03 eV, which makes the least direct gap 5.20 eV, as in HSE06. That is also its band gap.", "The transition across r²SCAN's least direct gap, at Γ, is forbidden or nearly so: its Kane energy 2|p|²/m is under 0.01 eV. The first transition at that point whose mean Kane energy is 1 eV or more lies 1.25 eV higher.", "Direct absorption that is under 1 per μm, but can still matter in a thick piece, begins at the least direct gap of 5.20 eV.", "Some polarisation reaches 1 per μm at 5.96 eV, and at 6.39 eV all of them do, a spread of 0.43 eV. By axis, it is first reached at 6.39 eV across c and 5.96 eV along c.", "Up to 12 eV, the mean ε₂, smoothed by 0.1 eV, has peaks of 2.2 at 8.2 eV and 3.1 at 10.4 eV.", "The onsets share the error of HSE06's gap. In our tests on crystals other than halides to which it gave 4 to 6 eV, HSE06 missed 14 measured band gaps by 0.4 eV on average, nearly always too narrow, and 28 edges of absorption by as much, either way.", "The remaining notes are on the crystal's structure and ground state.", "Learned potentials relaxed some other structures of this formula and put them higher, and DFT didn't calculate them, so one may still be lower."]}, "run_times": {"this_property": ["Our DFT code, HSE06 single point with band energies (78 atoms, 2×2×2 k-mesh, bands at 2 k-points): 8.1 min on 32 vCPUs (AMD EPYC).", "Our DFT code, r²SCAN single point with independent-particle optics (78 atoms, 18 k-points, 549 bands, k·p interpolation between the k-points): 2.3 min on 16 vCPUs (AMD EPYC).", "Our DFT code, r²SCAN single point with independent-particle optics (78 atoms, 18 k-points, 1 k-point for the optics, 171 empty bands): 53 s on 16 vCPUs (AMD EPYC).", "Together these used 5.2 vCPU-hours."]}}